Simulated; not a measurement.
{"formula": "Nb2PdS5", "space_group": "C2/m", "property": "band gap", "method": {"name": "HSE06, without phonons or spin–orbit coupling", "program": "dft", "known_error": "In our tests HSE06 closed several narrow gaps, of up to 0.3 eV, and an optical one of 0.75 eV. A zero can also be false where the real crystal has a lower symmetry."}, "notes": ["The calculation keeps the crystal's symmetry, so it could miss a gap that needs orbitals or charges to order, or atoms to pair."], "structure": {"cell": {"a": 12.414, "b": 3.305, "c": 15.937, "beta": 109.68}, "sites": [["Pd", "2a", 0, 0, 0], ["Pd", "2c", 0, 0, 0.5], ["Nb", "4i", 0.141, 0, 0.3745], ["Nb", "4i", 0.4345, 0, 0.8185], ["S", "4i", 0.0853, 0, 0.8896], ["S", "4i", 0.1693, 0, 0.1222], ["S", "4i", 0.2582, 0, 0.688], ["S", "4i", 0.3555, 0, 0.4986], ["S", "4i", 0.4873, 0, 0.3045]], "relaxed_in": "r²SCAN", "starting_structure": "a calculated one from the Materials Project"}, "values": {"band_gap_eV": 0.0}, "measured": ["Measured: band gap 0 eV (a metal, no gap)."], "ground_state": {"method": "r²SCAN", "program": "dft", "energy_above_hull_meV_per_atom": 2, "band_gap_eV": 0.0, "magnetic_order": "none"}, "notes_on_the_results": {"notes": ["The valence and conduction bands overlap, by at least 0.41 eV."]}, "run_times": {"this_property": ["HSE06 single point with band energies (16 atoms, 64 k-points, bands at 7 k-points): 7.1 min on 16 vCPUs (Intel Xeon).", "HSE06 single point (16 atoms, 64 k-points): 98 s on 16 vCPUs (AMD EPYC).", "Together these used 2.3 vCPU-hours."]}}